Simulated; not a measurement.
{"formula": "AgGa2AsSe2", "space_group": "I-4m2", "property": "point defect", "of": {"defect": "Sr on Ag's site"}, "method": {"name": "HSE06 supercell at one k-point, with the atoms held where r²SCAN+rVV10 left them after a search in PBEsol, and corrected for its size", "program": "VASP 6.6.1, with our DFT code for the band gap and the permittivities, and pydefect 0.10.1 for the correction", "known_error": "Twenty donors' levels were 0.13 eV from measured ones on average, but the eight deeper than 0.1 eV were 0.3 off and the worst 1.2."}, "notes": ["Charges from +1 to −1 were calculated, in a supercell of 54 atoms whose images lie 11.9 Å apart. There, at one mean-value k-point, away from Γ, VASP relaxed eleven defect structures with PBEsol, and then, with r²SCAN+rVV10, the best at each charge that the defect held. A relaxation stops, often at its first step in the second functional, once it is predicted to gain under 4 meV more in the first or 8 meV in the second, and that gain is counted. One that runs out of steps may have up to 50 meV left. The size correction (after Kumagai and Oba) uses a static permittivity of 9.8 to 11.4 by axis, from our DFT code's perturbation theory with r²SCAN. That functional gives this crystal a direct gap of only 0.40 eV, so the permittivity is a rough one, from a coarse k-mesh that avoids the points of high symmetry.", "Only the nearest neighbours are listed, so longer bonds may be left out.", "A shallow level's depth isn't the hybrid's own, since the model takes its mass and permittivity from the study in r²SCAN.", "The remaining notes are on the crystal's structure and ground state.", "r²SCAN+rVV10 puts Cu's and Ag's filled d levels too high, so such a compound's gap is typically 0.6 to 1.1 eV too narrow, and can close."], "caution": "Some of these results are doubtful; see the notes after them.", "structure": {"cell": {"a": 3.963, "c": 18.236}, "sites": [["Ag", "2a", 0, 0, 0], ["Ga", "4e", 0, 0, 0.3273], ["As", "2c", 0, 0.5, 0.25], ["Se", "4f", 0, 0.5, 0.5946]], "relaxed_in": "r²SCAN+rVV10", "starting_structure": "a calculated one, made by putting other elements into a structure from the Materials Project or the Crystallography Open Database and relaxing it with the learned potential PET-OMat"}, "values": {"host_band_gap_eV": 0.92, "stable_charges": [1, 0], "transition_levels": [{"charges": "+1/0", "above_valence_band_eV": 0.9, "below_conduction_band_eV": 0.01, "kind": "shallow donor"}]}, "ground_state": {"method": "r²SCAN+rVV10", "program": "our DFT code", "energy_above_hull_meV_per_atom": 24, "magnetic_order": "none"}, "notes_on_the_results": {"notes": ["VASP then ran HSE06 on two of the defect's structures and on the perfect cell, with the atoms held. Those are the states that were stable in r²SCAN or might become so, and the hybrid hasn't tested any other charge. The valence-band top is the perfect cell's highest level, moved by r²SCAN's step from its k-point to the true top, and the gap of 0.9 eV is HSE06's by our DFT code.", "As the Fermi level rises through the gap, the defect's charge goes from +1 to 0. (+1/0) is shallow: no deeper state of its electron was found, and a hydrogen-like model with a calculated band mass of 0.095 free-electron masses binds it by roughly 0.011 eV. No negative state was found to be stable in the gap.", "Counting from the valence-band top, the study from r²SCAN+rVV10's energies, in the same gap, has (+1/0) shallow, about 0.011 eV from the conduction-band bottom by a hydrogen-like model.", "At a charge of +1, it has 4 Se at 2.87 Å, where Ag had 4 Se at 2.63 Å.", "In HSE06 some of the charge is in a band at a charge of 0, so that state is left out.", "At a charge of −1 the extra electrons spread widely from each of the search's usual starting structures that settled in PBEsol, whose conduction band lies too low. So four distorted starting structures were relaxed again at a k-point where that band lies 0.75 eV higher. The lowest structure that kept those electrons localised was relaxed in r²SCAN+rVV10 at the usual k-point, and kept them there too.", "These further numbers aren't settled. A state at a charge of 0 isn't counted, since some of the charge is in a band. If it is counted, then by HSE06's own states, at +1 and 0, (+1/0) lies 0.83 eV inside the conduction band. The energy of so spread an electron depends on the cell. At its one k-point, the perfect crystal's lowest empty level lies 1.13 eV above the conduction-band bottom, and the electron gains up to 0.10 eV by exchange with itself."]}, "run_times": {"this_property": ["Our DFT code, r²SCAN single point, 2 runs (6 atoms): 11 s (256 k-points) and 16 s (64 k-points) on 4 vCPUs.", "Our DFT code, r²SCAN single point with band energies, 4 runs (6 atoms): from 9 s (243 k-points, bands at 3 k-points) to 15 s (243 k-points, bands at 87 k-points) on 4 vCPUs, summing to 43 s.", "Our DFT code, HSE06 single point, 2 runs (6 atoms, 147 k-points): 32 to 40 s each on 16 vCPUs (AMD EPYC).", "Our DFT code, r²SCAN DFPT permittivity and Born charges with their ground state (6 atoms, 64 k-points): 4.3 min on 4 vCPUs (AMD EPYC).", "Our DFT code, r²SCAN DFPT Γ-point phonons with their ground state (6 atoms, 64 k-points): 12 min on 4 vCPUs (AMD EPYC).", "pydefect, finite-size charge corrections, 12 runs: 2 to 3 s each on 4 vCPUs (AMD EPYC), summing to 34 s.", "Its runs, timed or not, include those on the perfect crystal, and the semilocal search for the defect's structures."]}}